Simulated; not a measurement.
{"formula": "Ni3B7O13Cl", "space_group": "F-43c", "property": "Bader charges", "method": {"name": "r²SCAN+U (U = 2.4 eV on Ni), with Bader's analysis of the density", "program": "our DFT code", "known_error": "In our tests on over 100 crystals, our DFT code's and VASP's mean charges of an element differed by 0.01 e in the median, and by about 0.3 e at most, in perchlorates, where our DFT code's match a calculation with all the electrons."}, "notes": ["A Bader charge is not an oxidation state: in a salt it's usually smaller, and in an alloy it also counts how the atoms share the space.", "Our own script averages the atoms' charges, and gives any maximum of the density on a bond between two like atoms of a non-metal or metalloid to those atoms.", "The remaining notes are on the crystal's structure and ground state.", "In our tests on oxides of divalent Mn or Ni, the gap in r²SCAN with a U was mostly too narrow, by up to 1.8 eV.", "r²SCAN+U can choose the wrong magnetic order, or give one to a crystal that really has none."], "caution": "The crystal's structure or ground state is in some doubt; see the notes after the results.", "structure": {"cell": {"a": 11.988}, "sites": [["Ni", "24c", 0, 0.25, 0.25], ["B", "24d", 0.25, 0, 0], ["B", "32e", 0.0805, 0.0805, 0.0805], ["O", "8a", 0, 0, 0], ["O", "96h", 0.0182, 0.0984, 0.1803], ["Cl", "8b", 0.25, 0.25, 0.25]], "relaxed_in": "r²SCAN+U (U = 2.4 eV on Ni)", "starting_structure": "a calculated one from the Materials Cloud three-dimensional crystals database, as copied in the data set Massive Atomic Diversity"}, "values": {"mean_charges_e": {"Ni": 1.4, "B": 2.44, "O": -1.58, "Cl": -0.71}, "mean_basin_volumes_Å3": {"Ni": 10.6, "B": 1.1, "O": 11.3, "Cl": 28.4}}, "ground_state": {"method": "r²SCAN+U", "program": "our DFT code", "energy_above_hull_meV_per_atom": 13, "magnetic_order": "antiferromagnetic"}, "notes_on_the_results": {"notes": ["The remaining notes are on the crystal's structure and ground state.", "The crystal lies 13 meV per atom above another structure of this formula, in space group Pca2_1."]}, "run_times": {"this_property": ["Our DFT code, r²SCAN+U single point with Bader charges (48 atoms, 5×5×5 k-mesh, spin-polarised): 90 s on 16 vCPUs (AMD EPYC)."]}}